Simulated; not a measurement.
{"formula": "VCrGe", "space_group": "Pnma", "property": "orbital make-up of the electronic states", "method": {"name": "r²SCAN, with Löwdin's projections of the states", "program": "our DFT code", "known_error": "In our tests on 61 crystals, our DFT code and VASP agreed within 0.05 eV on a centre and 1 point on a share nine times in ten, but another choice of orbitals often changes a share by 10 to 60% of itself, and typically moves a centre by 0.1 eV, or by 0.3 for an early metal's d and 0.7 for a metal's p."}, "notes": ["Our DFT code projects the states on free atoms' orbitals, made orthogonal by Löwdin's method, and our own script averages over energy, so counts and shares are approximate.", "A shell's centre is the mean energy of the middle 80% of its filled states, over all its element's atoms, and its marks are the means around their 10% and 90% points. Its count includes its share of the bonds, so a formally empty shell has one too.", "Energies are from the Fermi level, and states are counted down to −17 eV. A shell may have gaps between its marks, so its centre is a mean and needn't be a level. Weight in a distant band can pull a mark far out, and the centre too.", "Densities of states are of both spins, and are converged to about 5%, except beside narrow peaks and in dips. Those at the Fermi level are averaged over about 0.1 eV, so beside a steep edge they take in its tail.", "The rest of the states lies in shells that aren't named, such as most elements' outer s, or in no orbital, as between the atoms. Most metals' empty p shells aren't projected on, so their neighbours' counts and shares take in part of that weight.", "The remaining notes are on the crystal's structure and ground state.", "r²SCAN puts the magnetic metals Cr, Fe and Co too low in energy beside many of their compounds, so one that has been made can seem unstable, most of all where that element is among its competing phases.", "r²SCAN can give a metal moments that are too large, or that the real one lacks, and can choose the wrong order.", "r²SCAN's large moments on V or Cr made several metals' volumes over 5% too large in our tests."], "caution": "The crystal's structure or ground state is in some doubt; see the notes after the results.", "values": {"filled_shells": {"V 3d": {"electrons_per_atom": 3.9, "centre_eV": -2.08, "lower_mark_eV": -4.4, "upper_mark_eV": -0.7}, "Cr 3d": {"electrons_per_atom": 5.1, "centre_eV": -2.28, "lower_mark_eV": -4.6, "upper_mark_eV": -0.9}, "Ge 4s": {"electrons_per_atom": 1.4, "centre_eV": -9.76, "lower_mark_eV": -11.1, "upper_mark_eV": -6.0}, "Ge 4p": {"electrons_per_atom": 3.2, "centre_eV": -3.89, "lower_mark_eV": -6.0, "upper_mark_eV": -1.5}}, "states_at_the_fermi_level_per_eV_per_atom": 0.38, "mean_states_per_eV_per_atom_in_ranges_from_the_fermi_level": {"−1.5 to 0 eV": 0.7, "−0.3 to 0 eV": 0.33, "0 to 0.3 eV": 0.6, "0 to 1.5 eV": 0.89}, "shares_at_the_fermi_level_percent": {"V 3d": 54, "Cr 3d": 31, "Ge 4p": 9, "Ge 4s": 1, "the rest": 5}, "states_at_the_fermi_level_per_eV_per_atom_of_its_element": {"V 3d": 0.62, "Cr 3d": 0.36, "Ge 4s": 0.014, "Ge 4p": 0.098}}, "structure": {"cell": {"a": 5.351, "b": 4.047, "c": 7.862}, "sites": [["V", "4c", 0.0696, 0.25, 0.2327], ["Cr", "4c", 0.1897, 0.25, 0.5677], ["Ge", "4c", 0.1966, 0.25, 0.8925]], "relaxed_in": "r²SCAN", "starting_structure": "a guess, made by putting other elements into a known structure and scaling its cell"}, "ground_state": {"method": "r²SCAN", "program": "our DFT code", "energy_above_hull_meV_per_atom": 60, "magnetic_order": "ferrimagnetic"}, "notes_on_the_results": {"notes": ["Within 1.5 eV of the Fermi level the density of states, per eV and atom and averaged over about 0.1 eV, is highest (1.29) at the lower end of that range. Within 1.5 eV of the Fermi level it is lowest (0.32) at −0.15 eV.", "The remaining notes are on the crystal's structure and ground state.", "The crystal's relaxation moved far from the starting structure."]}, "run_times": {"this_property": ["Our DFT code, r²SCAN single point with density of states (12 atoms, 315 k-points, 1,728-point k-mesh for the density of states, spin-polarised): 81 s on 16 vCPUs (AMD EPYC)."]}}